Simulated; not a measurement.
{"formula": "Ac2MgMoO6", "space_group": "P-1", "property": "effective masses", "method": {"name": "r²SCAN+U without spin–orbit coupling or phonons, as the bare bands' conductivity masses, averaged over each edge's carriers at 300 K", "program": "The DFT code and BoltzTraP2 26.3.1"}, "notes": ["A carrier's mass is the harmonic mean over directions.", "The distance to the next band is the least at one k-point, among the states within 0.1 eV of the edge.", "Spin–orbit coupling on its heavy atoms can change the masses markedly.", "The moments are held in their order, which a real crystal may have lost at 300 K. Another order, even of nearly the same energy, can halve or double a heavy mass.", "Values are capped at 50 mₑ. A heavier mass is only rough, and the interpolation's noise can make it far too light.", "These masses can depend strongly on the U, and with the same U two codes differed by a quarter in one of our tests. Real carriers in such a crystal may hop as small polarons, which are left out.", "The remaining notes are on the crystal's structure and ground state.", "The gap in r²SCAN+U may be too narrow, but a U on Mo or W can also open a gap in a crystal that is really a metal.", "r²SCAN+U can choose the wrong magnetic order, or give one to a crystal that really has none.", "With a U, an order of the d orbitals can distort a crystal far more than it really does."], "caution": "Some of these results are doubtful; see the notes after them.", "structure": {"cell": {"a": 5.663, "b": 5.664, "c": 5.698, "alpha": 60.56, "beta": 60.9, "gamma": 89.82}, "sites": [["Mg", "1a", 0, 0, 0], ["Ac", "2i", 0.2436, 0.7444, 0.5043], ["Mo", "1e", 0.5, 0.5, 0], ["O", "2i", 0.2064, 0.2935, 0.0067], ["O", "2i", 0.2143, 0.2852, 0.5024], ["O", "2i", 0.3249, 0.8169, 0.9403]], "relaxed_in": "r²SCAN+U (U = 2.7 eV on Mo)", "starting_structure": "a calculated one from the Alexandria database"}, "values": {"electron_mass_mₑ": 2.4, "electron_masses_by_direction_mₑ": {"along a": 1.4, "along b": 1.9, "normal to the ab plane": "over 50"}, "electron_density_of_states_mass_mₑ": 3.9, "effective_density_of_conduction_states_at_300_K_per_cm3": 1.9e+20, "distance_to_the_next_conduction_band_of_its_spin_eV": 0.98, "hole_mass_mₑ": 9.1, "hole_masses_by_direction_mₑ": {"at 9° from [1−10]": 7.3, "at 13° from [111]": 8.2, "at 11° from the normal to the ab plane": 14}, "hole_density_of_states_mass_mₑ": 12, "effective_density_of_valence_states_at_300_K_per_cm3": 1e+21, "distance_to_the_next_valence_band_of_its_spin_eV": 0.0}, "ground_state": {"method": "r²SCAN+U", "program": "dft", "energy_above_hull_meV_per_atom": 0, "magnetic_order": "antiferromagnetic"}, "notes_on_the_results": {"notes": ["Electrons: 1.45 mₑ along a, 1.86 along b and 1600 normal to the ab plane, with a harmonic mean of 2.44. Their density-of-states mass, with all bands and valleys, is 3.85 mₑ. At the edge's own wavevector, the next band of its spin lies 1.00 eV higher. Among the states within 0.1 eV of the edge, that vertical distance falls to about 0.98 eV.", "The magnetic cell is twice as large as the crystal's primitive cell. That folds the bands, so the next band can be the same one, brought from another wavevector.", "The remaining notes are on the crystal's structure and ground state.", "The crystal's relaxation began in space group C2/m with 10 atoms in the primitive cell, and didn't keep that symmetry."], "on_the_method": {"known_error": "We have no test on magnets or on bands as narrow as its holes', whose masses depend strongly on the functional and the U, and whose real carriers often hop as small polarons."}}, "run_times": {"this_property": ["r²SCAN+U single point with band energies, 5 runs (20 atoms, 192 k-points, spin-polarised): from 52 s (bands at 98 k-points) to 3.1 min (bands at 291 k-points) on 16 vCPUs, summing to 12 min.", "BoltzTraP2, band interpolation and Boltzmann transport (20 atoms, 6 bands, 612 irreducible k-points): 6 s on 4 vCPUs (AMD EPYC).", "Together these used 3.3 vCPU-hours."]}}